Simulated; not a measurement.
{"what": "The passage of one N atom through graphene with a six-atom hole (one ring) whose 6 rim atoms each carry one H.", "series": ["Non-metal atoms through graphene with a six-atom hole (one ring) whose 6 rim atoms each carry one H (the atom changes)", "N atoms through openings in graphene (the opening changes)", "N atoms through sheets with a six-atom hole (one ring) whose 6 rim atoms each carry one H (the sheet changes)"], "method": "Plane-wave PAW DFT in VASP 6.6.1, with Gaussian smearing of 0.05 eV, and a correction of the energy for the cell's dipole. Structures, and every value that names no other method, are from r²SCAN+rVV10 on a shifted 2×2 k-mesh, at its own lattice constant. Structures, paths and vibrations are on quicker settings (450 eV, coarser grids and softer datasets), and the values under energies are single points at 500 eV. At each minimum and top the next lower total moment was tried too. So was the next higher, if the free guest and the empty sheet have that much, if moments were opposed, or if the gap for turning a spin was under 1.2 eV. Where a low-lying state had two or more unpaired electrons on separate atoms, one start with those opposed was tried as well. The values of HSE06+D3(BJ), rev-vdW-DF2, RPBE+D3(0) are single points at those structures, from r²SCAN+rVV10's lowest spin state and any of another total within 0.4 eV, and not their own minima or saddles. D3 is added by the library dftd3, with no three-body term. Each value under energies includes the change that r²SCAN+rVV10 gave on a shifted 4×4 k-mesh. The periodic cell is neutral, with one guest, and the sheet free-standing, with no substrate or field. Spin is collinear, with no spin–orbit coupling. Energies are static, with no zero-point or thermal terms, except where they say so.", "search": "The learned potential PET-MAD-S 1.6 proposed the structures: it dropped the atom on up to ten spots of each face (or of one, where they're alike) and put it at 16 random places in the sheet, all within 3.4 Å of the defect's middle, and relaxed 4 ways through, of which 1 had its minima relaxed in DFT. The minima and tops given here were then relaxed in r²SCAN+rVV10, with every atom free and the cell fixed, by our own optimiser. A hop's images were roughly relaxed across it, each with a spring to its proposed place, and its saddle was then converged with no spring. A saddle's order was tested only in the guest's own vibrations. The atom was also dropped into the widest channel in r²SCAN+rVV10 itself, and straight over the potential's best landing if that lay within the sheet and no other drop had reached it. The potential disfavours an unbonded atom, so DFT also tried it in the widest straight channel, which promised no lower way. The path is the lowest over all those hops, which may be joined through copies by symmetry. Hops that looked far lower than the highest weren't climbed. No path was tried on which the atom stays behind in place of one of the sheet's, or carries one away, so a lower route may exist.", "lab_check": "This kind missed its only measured barrier: r²SCAN+rVV10 gives 4.2 eV for H through flat graphene, four times the 1.0 eV that one lab infers for it (Sun et al., arXiv:1912.09220), perhaps of another process. H's binding to graphene is within 3% of a value inferred from its lifetime on graphite, and Si's bond in graphene's vacancy within 4% of its imaged length. Six of seven observed sites or moments are right. The exception is H on h-BN, which is seen on B in a thin film, and here rests unbonded. Nothing is checked for the chalcogenides, or for a barrier at a defect.", "known_errors": "The search can miss a lower path or minimum. Two random cases that were searched again, harder and from another seed, gave the same within 1 meV, which is too few to say how often. The cell's size is still untested for atoms. The other functionals are at the main one's lattice constant, so part of their spread is strain. In graphene and h-BN, RPBE gains about 0.8 eV for each Å by which the sheet's bonds lengthen in all, which can be most of a low barrier, and rev-vdW-DF2 a third of that. ", "definitions": "A minimum counts if the guest has pulled none of the sheet's atoms from its place and lies within 4.2 Å of the defect's axis, or else only where no other was found. A landing is the lowest such one that an atom dropped from that side relaxed into, which can lie within the sheet, or any lower one on the paths at over 0.5 Å from the middle on that side, if the way from there has the same top. A barrier is the path's top over that landing, so it leaves out the energy to get away again afterwards. The binding energy is the free atom's and the empty sheet's, less that of the deepest minimum that counts, which needn't lie on the path. A height is over the sheet's middle plane, as that lies about the atom. ", "empty_sheet": {"cell": "C66H6", "lattice_constant_A": 2.456, "faces_are_alike": true, "widest_straight_channel_radius_to_the_nuclei_A": 1.81, "buckling_A": 0.01, "cell_moment_muB": 0, "about": "It was relaxed from the lowest form that an earlier search, in our DFT code, had found from starts near the plain cut. One whose atoms have hopped to other sites could be lower.", "largest_move_as_the_opening_relaxed_A": 0.12}, "free_atom_moment_muB": {"r²SCAN+rVV10": 3.0, "HSE06+D3(BJ)": 3.0, "rev-vdW-DF2": 3.0, "RPBE+D3(0)": 3.0}, "energies": {"barrier_from_above_eV": {"r²SCAN+rVV10": 0.89, "HSE06+D3(BJ)": 0.95, "rev-vdW-DF2": 0.67, "RPBE+D3(0)": 0.63}, "binding_energy_eV": {"r²SCAN+rVV10": 1.37, "HSE06+D3(BJ)": 1.3, "rev-vdW-DF2": 1.82, "RPBE+D3(0)": 1.76}, "top_over_the_free_atom_eV": {"r²SCAN+rVV10": -0.48, "HSE06+D3(BJ)": -0.36, "rev-vdW-DF2": -1.15, "RPBE+D3(0)": -1.14}, "deepest_minimum_over_half_a_molecule_of_N₂_eV": {"r²SCAN+rVV10": 3.4, "HSE06+D3(BJ)": 3.57, "rev-vdW-DF2": 3.29, "RPBE+D3(0)": 3.27}, "top_over_half_a_molecule_of_N₂_eV": {"r²SCAN+rVV10": 4.29, "HSE06+D3(BJ)": 4.51, "rev-vdW-DF2": 3.96, "RPBE+D3(0)": 3.89}, "deepest_minimum_over_an_adatom_on_the_perfect_sheet_eV": {"r²SCAN+rVV10": -0.92, "HSE06+D3(BJ)": -0.89, "rev-vdW-DF2": -1.04, "RPBE+D3(0)": -1.11}, "top_over_an_adatom_on_the_perfect_sheet_eV": {"r²SCAN+rVV10": -0.03, "HSE06+D3(BJ)": 0.05, "rev-vdW-DF2": -0.37, "RPBE+D3(0)": -0.48}}, "agreement": {"barrier_from_above": "The 4 functionals span 0.32 eV (36% of r²SCAN+rVV10's value), and agree on the sign.", "binding_energy": "The 4 functionals span 0.52 eV (38% of r²SCAN+rVV10's value), and agree on the sign.", "top_over_the_free_atom": "The 4 functionals span 0.79 eV (165% of r²SCAN+rVV10's value), and agree on the sign.", "note": "At the top the sheet's bonds are 0.35 Å longer in all than at the landing. By a fit across our cases, that alone lowers RPBE+D3(0)'s value by about 0.3 eV, as the sheet isn't at its own lattice constant, so the spread here isn't that of the fully relaxed methods."}, "the_guest's_vibrations_per_cm": {"about": "Harmonic, and negative where imaginary. The sheet is held still, so the top's lowest, which is taken as the one along the path, can be real. Those under about 100, or 200 for H, are within the noise.", "at_the_landing_from_above": [360, 718, 975], "at_the_top": [269, 712, 1169]}, "what_zero_point_energy_would_add_to_the_barrier_eV": -0.01, "rates": {"about": "Passages a second of an atom at the upper landing, by harmonic transition-state theory with no tunnelling: the prefactor times exp(−barrier/kT). The prefactor has only the guest's own vibrations and zero-point energy, with the sheet held still and soft or imaginary modes taken as at least 50 cm⁻¹, so it's rough, by a factor of ten or more. It leaves out getting away on the far side, and the atom's leaving, pairing or etching the sheet by easier ways.", "at_25_C": {"log10_of_the_prefactor_per_s": 12.9, "log10_of_the_rate_per_s": {"r²SCAN+rVV10": -2.2, "HSE06+D3(BJ)": -3.2, "rev-vdW-DF2": 1.6, "RPBE+D3(0)": 2.2}, "spread_in_decades": 5.4}, "at_400_C": {"log10_of_the_prefactor_per_s": 12.9, "log10_of_the_rate_per_s": {"r²SCAN+rVV10": 6.3, "HSE06+D3(BJ)": 5.8, "rev-vdW-DF2": 7.9, "RPBE+D3(0)": 8.2}, "spread_in_decades": 2.4}}, "landing_from_above": {"height_A": 1.25, "nearest_neighbours_A": {"C": [1.38, 1.38]}, "moment_in_the_guest's_paw_sphere_muB": 0.56, "guest_bader_charge_e": -1.03, "largest_move_of_a_sheet_atom_A": 1.69, "sheet_bonds_opened": ["C–C from 1.45 to 2.24 Å"], "cell_moment_muB": {"r²SCAN+rVV10": 1.0, "HSE06+D3(BJ)": 1.0, "rev-vdW-DF2": 1.0, "RPBE+D3(0)": 1.0}}, "top_of_the_path": {"height_A": 0.0, "nearest_neighbours_A": {"C": [1.32, 1.32]}, "moment_in_the_guest's_paw_sphere_muB": 0.18, "guest_bader_charge_e": -1.35, "largest_move_of_a_sheet_atom_A": 1.58, "sheet_bonds_opened": ["C–C from 1.45 to 2.38 Å"], "cell_moment_muB": {"r²SCAN+rVV10": 1.0, "HSE06+D3(BJ)": 1.0, "rev-vdW-DF2": 0.84, "RPBE+D3(0)": 0.95}, "energy_of_deforming_the_sheet_alone_eV": 6.53}, "held_in_the_widest_channel": {"about": "In r²SCAN+rVV10 on the quicker settings, with the atom held at the height at which that is narrowest, and all else roughly relaxed on a spring. It needn't be a minimum or a saddle.", "over_the_free_atom_eV": 0.73}, "lower_minimum_with_an_atom_of_the_sheet_out_of_its_place": {"under_the_deepest_that_counts_on_the_quicker_settings_eV": 2.16, "height_A": -1.17, "from_the_axis_A": 1.86, "nearest_neighbours_A": {"H": [1.02], "C": [1.3]}, "sheet_bonds_opened": ["C–H from 1.08 to 1.91 Å"]}, "path": {"about": "From above to below, in r²SCAN+rVV10 on the quicker settings and the coarser mesh. Energies count from the landing from above, and the images' include the smearing's entropy. Images are only roughly relaxed, on springs, and can lie a few per cent over a saddle. Of two humps in a hop that mirror each other only one was climbed.", "steps": [{"minimum_eV": 0.0, "height_A": 1.25, "nearest_neighbours_A": {"C": [1.38, 1.38]}}, {"hop": "climbed", "top_eV": 0.88, "images_height_A": [1.25, 1.15, 0.95, 0.69, 0.36, -0.0, -0.37, -0.7, -0.95, -1.14, -1.25], "images_eV": [0.0, 0.1, 0.36, 0.65, 0.84, 0.88, 0.84, 0.67, 0.37, 0.11, 0.0], "images_cell_moment_muB": [1.0, 1.0, 1.0, 1.0, 1.0, 1.0, 1.0, 1.0, 1.0, 1.0, 1.0]}, {"minimum_eV": 0.0, "height_A": -1.25, "nearest_neighbours_A": {"C": [1.38, 1.38]}}], "crosses_this_far_from_the_axis_A": 3.0}, "structures": {"about": "Cartesian positions in Å, from r²SCAN+rVV10, of the guest and then of 24 of the sheet's atoms about its way.", "cell": [[14.737, 0.0, 0.0], [-7.368, 12.762, 0.0], [0.0, 0.0, 14.0]], "empty": ["C -1.22 3.56 0.00", "C 0.00 2.89 0.00", "C 2.50 -1.45 0.00", "C 2.50 1.45 0.00", "C -4.91 -2.84 0.00", "C -3.69 -3.55 0.00", "C -4.92 -1.42 0.00", "C -4.92 1.42 0.00", "C -3.69 0.72 0.00", "C -4.91 2.84 0.00", "C -2.47 -2.83 0.00", "C -1.22 -3.56 0.00", "C -3.69 -0.72 0.00", "C -2.50 -1.45 0.00", "C -2.50 1.45 0.00", "C -3.69 3.55 0.00", "C -2.47 2.83 0.00", "C 0.00 -2.89 0.00", "H -1.57 -0.91 0.00", "H -1.57 0.91 0.00", "H 0.00 1.81 0.00", "H 1.57 0.91 0.00", "H 1.57 -0.91 0.00", "H 0.00 -1.81 0.00"], "landing_from_above": ["N -3.67 0.00 2.01", "C -1.21 3.61 0.06", "C -0.01 2.91 0.05", "C 2.51 -1.44 -0.20", "C 2.51 1.44 -0.20", "C -4.91 -2.88 0.12", "C -3.69 -3.60 0.03", "C -4.93 -1.53 0.54", "C -4.93 1.53 0.54", "C -3.75 1.12 1.21", "C -4.91 2.88 0.12", "C -2.47 -2.97 0.35", "C -1.21 -3.61 0.05", "C -3.75 -1.12 1.21", "C -2.55 -1.81 1.09", "C -2.55 1.81 1.10", "C -3.69 3.60 0.03", "C -2.47 2.97 0.36", "C -0.01 -2.91 0.04", "H -1.68 -1.40 1.60", "H -1.68 1.40 1.61", "H -0.04 1.84 0.22", "H 1.58 0.90 -0.22", "H 1.58 -0.90 -0.23", "H -0.04 -1.84 0.21"], "top_of_the_path": ["N -3.01 0.00 -0.01", "C -1.22 3.70 0.94", "C 0.00 2.99 0.92", "C 2.50 -1.44 -0.30", "C 2.50 1.44 0.30", "C -4.93 -2.91 -0.56", "C -3.72 -3.67 -0.73", "C -4.89 -1.50 -0.48", "C -4.89 1.50 0.47", "C -3.58 0.97 0.68", "C -4.93 2.91 0.56", "C -2.50 -3.04 -1.12", "C -1.22 -3.69 -0.94", "C -3.58 -0.97 -0.69", "C -2.56 -1.69 -1.34", "C -2.56 1.69 1.33", "C -3.72 3.67 0.73", "C -2.50 3.04 1.11", "C -0.01 -2.99 -0.91", "H -1.67 -1.11 -1.56", "H -1.67 1.11 1.55", "H -0.01 1.93 1.13", "H 1.57 0.89 0.37", "H 1.57 -0.89 -0.37", "H -0.02 -1.93 -1.13"]}, "run_times": ["r²SCAN+rVV10 relaxations of the perfect sheet's unit in VASP, at eight lattice constants (2 atoms): 292 s on 8 vCPUs (AMD EPYC).", "r²SCAN+rVV10 relaxation in VASP, with any trials of other spin states, 8 runs (72 to 73 atoms): 612 to 6,974 s each on 16 vCPUs (AMD EPYC).", "a search for resting places and paths, by the learned potential PET-MAD-S 1.6 (73 atoms): 886 s on 8 vCPUs (AMD EPYC).", "r²SCAN+rVV10 relaxation of one image across its path, in VASP, 10 runs (73 atoms): 1,647 to 4,087 s each on 16 vCPUs (AMD EPYC, Intel Xeon).", "r²SCAN+rVV10 search for a saddle in VASP, with the guest's vibrations and any trials of other spin states there (73 atoms): 4,081 s on 16 vCPUs (AMD EPYC).", "single points in VASP, with any trials of other spin states, by r²SCAN+rVV10, rev-vdW-DF2, RPBE+D3(0), 3 runs (72 to 73 atoms): 2,180 to 7,902 s each on 16 vCPUs (AMD EPYC).", "single points in VASP, with any trials of other spin states, by r²SCAN+rVV10, HSE06+D3(BJ), 3 runs (72 to 73 atoms): 1,112 to 4,731 s each on 32 vCPUs (AMD EPYC).", "single points in VASP, with any trials of other spin states, by r²SCAN+rVV10 (72 atoms): 2,074 s on 16 vCPUs (AMD EPYC).", "the guest's vibrations by finite differences, in r²SCAN+rVV10, in VASP (73 atoms): 1,501 s on 16 vCPUs (AMD EPYC).", "single points in VASP, with any trials of other spin states, by r²SCAN+rVV10, rev-vdW-DF2, RPBE+D3(0), 2 runs (1 to 2 atoms): 185 to 362 s each on 8 vCPUs (AMD EPYC, Intel Xeon).", "single points in VASP, with any trials of other spin states, by r²SCAN+rVV10, HSE06+D3(BJ), 2 runs (1 to 2 atoms): 123 to 265 s each on 8 vCPUs (AMD EPYC, Intel Xeon).", "single points in VASP, with any trials of other spin states, by r²SCAN+rVV10 (1 atoms): 145 s on 8 vCPUs (AMD EPYC).", "r²SCAN+rVV10 relaxation in VASP, with any trials of other spin states (2 atoms): 235 s on 8 vCPUs (AMD EPYC)."]}